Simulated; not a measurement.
{"formula": "SrMgF4", "space_group": "P2_1", "property": "relaxed structure and ground state", "method": {"name": "PBE+D3", "program": "dft", "in_general": "The crystal is relaxed with density functional theory in a plane-wave PAW code, using PBE+D3, with spin. That is PBE, a GGA functional, with the D3(BJ) correction for dispersion forces. DFT starts from a learned potential's guess (PET-MAD or PET-OMat) where that lies near the starting structure, and from the starting structure too where the guess goes far. A few collinear magnetic orders are tried wherever a moment survives, and the relaxation keeps the starting symmetry unless such an order lowers it. All this is at 0 K, for perfectly ordered crystals, without zero-point energy, spin–orbit coupling or a Hubbard U."}, "structure": {"cell": {"a": 7.555, "b": 16.999, "c": 7.832, "beta": 104.92}, "sites": [["Sr", "2a", 0.157, 0, 0.1629], ["Sr", "2a", 0.146, 0.6701, 0.6596], ["Sr", "2a", 0.1669, 0.335, 0.665], ["Sr", "2a", 0.1846, 0.6822, 0.168], ["Sr", "2a", 0.2112, 0.019, 0.6826], ["Sr", "2a", 0.2292, 0.3552, 0.1819], ["Mg", "2a", 0.3274, 0.8598, 0.4567], ["Mg", "2a", 0.3285, 0.8573, 0.9559], ["Mg", "2a", 0.3327, 0.1935, 0.9604], ["Mg", "2a", 0.3402, 0.1929, 0.4563], ["Mg", "2a", 0.3393, 0.5248, 0.4623], ["Mg", "2a", 0.3428, 0.5256, 0.9587], ["F", "2a", 0.09, 0.9202, 0.8699], ["F", "2a", 0.0959, 0.5846, 0.3841], ["F", "2a", 0.0988, 0.9248, 0.4303], ["F", "2a", 0.0997, 0.2589, 0.9292], ["F", "2a", 0.1143, 0.2605, 0.3729], ["F", "2a", 0.1108, 0.5895, 0.9162], ["F", "2a", 0.161, 0.7653, 0.4299], ["F", "2a", 0.1714, 0.1001, 0.4001], ["F", "2a", 0.1709, 0.4338, 0.9012], ["F", "2a", 0.1824, 0.0976, 0.9414], ["F", "2a", 0.2137, 0.4256, 0.4481], ["F", "2a", 0.2118, 0.756, 0.9077], ["F", "2a", 0.271, 0.191, 0.6912], ["F", "2a", 0.273, 0.8583, 0.1929], ["F", "2a", 0.3349, 0.5491, 0.7095], ["F", "2a", 0.3489, 0.5049, 0.2115], ["F", "2a", 0.3846, 0.871, 0.7195], ["F", "2a", 0.3858, 0.2074, 0.22], ["F", "2a", 0.4202, 0.9728, 0.4521], ["F", "2a", 0.4252, 0.9681, 0.0087], ["F", "2a", 0.4296, 0.3059, 0.9475], ["F", "2a", 0.4353, 0.6339, 0.4422], ["F", "2a", 0.4527, 0.2981, 0.5291], ["F", "2a", 0.4518, 0.6305, 0.0424]], "relaxed_in": "PBE+D3", "starting_structure": "a measured one from the Crystallography Open Database", "before_relaxation": {"space_group": "P2_1", "cell": {"a": 7.493, "b": 16.925, "c": 7.825, "beta": 105.04}, "sites": [["Sr", "2a", 0.1619, 0, 0.1651], ["Sr", "2a", 0.1635, 0.6701, 0.6649], ["Sr", "2a", 0.1692, 0.3342, 0.6655], ["Sr", "2a", 0.1836, 0.6773, 0.1689], ["Sr", "2a", 0.2084, 0.0159, 0.6802], ["Sr", "2a", 0.2217, 0.3509, 0.1805], ["Mg", "2a", 0.329, 0.8571, 0.4579], ["Mg", "2a", 0.3296, 0.8553, 0.9568], ["Mg", "2a", 0.3317, 0.1908, 0.9597], ["Mg", "2a", 0.3367, 0.1904, 0.4568], ["Mg", "2a", 0.3366, 0.5228, 0.4621], ["Mg", "2a", 0.3408, 0.523, 0.9577], ["F", "2a", 0.0934, 0.9186, 0.8749], ["F", "2a", 0.0952, 0.5835, 0.3906], ["F", "2a", 0.0993, 0.922, 0.4246], ["F", "2a", 0.1006, 0.2561, 0.9221], ["F", "2a", 0.1079, 0.2565, 0.3804], ["F", "2a", 0.1103, 0.5874, 0.9095], ["F", "2a", 0.1631, 0.7637, 0.4274], ["F", "2a", 0.1717, 0.0972, 0.4035], ["F", "2a", 0.1715, 0.4314, 0.9036], ["F", "2a", 0.1778, 0.0958, 0.9344], ["F", "2a", 0.2035, 0.4248, 0.4416], ["F", "2a", 0.2036, 0.7564, 0.9114], ["F", "2a", 0.2838, 0.1893, 0.6962], ["F", "2a", 0.2872, 0.8586, 0.1963], ["F", "2a", 0.3337, 0.5418, 0.7102], ["F", "2a", 0.3437, 0.5101, 0.2099], ["F", "2a", 0.3753, 0.867, 0.719], ["F", "2a", 0.3776, 0.2042, 0.2174], ["F", "2a", 0.4252, 0.97, 0.4613], ["F", "2a", 0.4286, 0.966, 0.0008], ["F", "2a", 0.4302, 0.3029, 0.9537], ["F", "2a", 0.4351, 0.6329, 0.4534], ["F", "2a", 0.4467, 0.297, 0.5192], ["F", "2a", 0.4481, 0.6293, 0.0251]]}}, "values": {"volume_Å3_per_atom": 13.5, "density_g_per_cm3": 3.85, "formation_energy_eV_per_atom": -3.763, "band_gap_eV": 6.83, "least_direct_gap_eV": 6.83, "magnetic_order": "none"}, "measured": ["Measured at 298 K: a = 7.493 Å, b = 16.925 Å, c = 7.825 Å and β = 105.04° (Ishizawa et al., Acta Crystallographica C, 2001; COD 2012071). The relaxed volume is 1.4% larger. In the measured cell, the relaxed fractional coordinates put every atom within 0.14 Å of its measured place."], "notes_on_the_results": {"notes": ["Relaxed SrMgF₄: space group P2_1, 72 atoms in the primitive cell, 13.50 Å³ per atom, 3.85 g/cm³", "Neighbours: Sr1 and Sr3 have 9 F at 2.39 to 2.72 Å. Sr2 has 7 F at 2.38 to 2.61 Å [1 more F at 3.16 Å]. Sr4 has 9 F (7 at 2.45 to 2.61 and 2 at 3.04 to 3.06 Å) [1 more F at 3.24 Å]. Sr5 has 10 F at 2.48 to 3.22 Å [2 more F at 3.45 to 3.49 Å]. Sr6 has 10 F at 2.43 to 2.97 Å. Mg1, Mg2, Mg3, Mg4, Mg5 and Mg6 have 6 F at 1.92 to 2.06 Å [MgF₆ octahedron, angles 77 to 102°]. F1, F2, F3, F4, F5, F6, F7, F8 and F9 have 1 Mg at 2.00 to 2.05 Å and 3 Sr at 2.44 to 2.67 Å. F10 has 1 Mg at 1.97 Å and 3 Sr (1 at 2.44, 1 at 2.48 and 1 at 3.04 Å). F11 and F12 have 1 Mg at 1.92 to 1.93 Å and 2 Sr at 2.38 to 2.45 Å. F13 and F14 have 2 Mg at 2.00 to 2.04 Å (153 to 157° apart) and 2 Sr (1 at 2.55 to 2.56 and 1 at 2.96 to 3.06 Å). F15, F18, F22 and F24 have 2 Mg at 1.95 to 2.01 Å (137 to 156° apart) and 1 Sr at 2.48 to 2.76 Å. F16 has 2 Mg at 2.00 and 2.01 Å (160° apart) and 3 Sr (1 at 2.69, 1 at 3.22 and 1 at 3.24 Å). F17, F19, F20, F21 and F23 have 2 Mg at 1.94 to 2.06 Å (134 to 153° apart) and 2 Sr at 2.61 to 2.97 Å. The shortest Sr–Mg distance is 3.33 Å, Mg–Mg 3.69 Å and Sr–Sr 3.90 Å.", "Formation energy: −3.763 eV per atom, from fcc Sr (space group Fm-3m), hcp Mg (space group P6_3/mmc) and F₂ molecules.", "Magnetism: no moments survive from a start with parallel spins.", "Band gap (PBE+D3): 6.83 eV, direct, at Γ."]}, "run_times": {"this_calculation": ["The learned potential PET-MAD, first guess at the structure, which DFT may not use (72 atoms): 14 s on 4 vCPUs (Intel Xeon).", "PBE+D3 single point, 2 runs (72 atoms): 39 s (12 k-points, spin-polarised) and 59 s (48 k-points) on 16 vCPUs (AMD EPYC).", "PBE+D3 relaxation (72 atoms, 12 k-points, 5 steps): 38 s on 16 vCPUs (AMD EPYC).", "PBE+D3 single point with band energies, 2 runs (72 atoms, 12 k-points): 23 s (bands at 5 k-points) and 1.8 min (bands at 42 k-points) on 16 vCPUs (AMD EPYC).", "s-dftd3, D3 dispersion energies at several volumes (72 atoms): 2 s on 4 vCPUs (AMD EPYC).", "Together these used 73 vCPU-minutes."]}}